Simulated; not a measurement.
{"step": "Al(hfac)* → Al* + hfac*", "abbreviations": {"hfac": "hexafluoroacetylacetonate, C5HO2F6"}, "face": "Ru(0001)", "about": "Part of a network of reactions for the thermal atomic layer deposition of Ru on itself. The slab was cut from the crystal at rev-vdW-DF2's lattice (a = 2.711, c = 4.276 Å), and is 6.4 Å thick, with its lowest 50% of atoms held. In rev-vdW-DF2's tests of this slab with Cl, CO and an adatom, a finer k-mesh than the energies' moved an energy of adsorption by up to 0.01 eV (0.5%), a wider cell (where the site was the same) by 0.01 eV (0.6%), and more held layers by 0.07 eV (3.3%), where the percentages are of those energies' mean size.", "method": "Plane-wave PAW DFT in our DFT code. rev-vdW-DF2 made the structures and vibrations, from starts that learned potentials proposed, and r²SCAN+rVV10, optB88-vdW and RPBE are single points on those structures. optB88-vdW is close kin to rev-vdW-DF2, so their agreement shows little, and RPBE has no dispersion, so it binds large fragments too weakly. A star marks what is adsorbed. Each fragment is alone in its cell on a clean face, where a film that grows is crowded and rough. Energies are electronic, with no zero-point energy unless they say so. The slab is Ru100, with its lowest 50 atoms held, in a cell of 1.59 nm² by 25 Å, with a dipole correction. Its k-mesh is 2×2 shifted for structures and 3×3 shifted for energies, which are extrapolated from a Gaussian smearing of 0.2 eV. Each energy had a search for lower electronic states. rev-vdW-DF2's also tested for a magnet, and the other methods have spin only where it found one. Wavenumbers are with the slab held still, so by the reduced mass the stretch of a bond to one of its atoms is too low, by up to about half where that atom is much the lighter. Reactants and products are each at their lowest found, and apart, from runs that aren't among those timed here. Atoms count as bonded within 1.22 times the sum of their covalent radii plus 0.1 Å, and hollows of different stacking aren't told apart.", "search": "The learned potential PET-MAD began 32 scans, and refined the lowest, which it also tried at 24 other places. Another learned potential climbed from 32 copies of the lowest tops. DFT tried 3 of the lowest paths, and a lower one may exist. Moves between sites and conformers are taken to be faster than the step. One calculator jumped between all these structures, which is the likely cause of any warning on its trajectory's energy.", "known_errors": ["Against 15 barriers of small molecules on Ru, Rh, Ir and NiAl, derived from measurements (three are those of functionals that match molecular beams, one of them RPBE), the mean absolute error was 0.41 eV (46% of the mean size) in rev-vdW-DF2, 0.50 (55%) in r²SCAN+rVV10, 0.35 (39%) in optB88-vdW and 0.16 (18%) in RPBE. On average rev-vdW-DF2 put the 7 from the gas 0.56 eV (77%) too low, the 5 splittings on the surface 0.29 eV (31%) too low and the 3 recombinations 0.28 eV (22%) too high. In rev-vdW-DF2, 29 differences between them of over 0.2 eV (0.87 on average) were 58% off, and 86% had the right sign. So rev-vdW-DF2 missed our pass mark (0.2 eV and 25%, with differences under 50% off and 85% right in sign). RPBE met it. Trends between faces are barely tested. No measured case had a halogen, a precursor or a large ligand, or was on Mo or a silicide.", "In all 26 whole reactions that were checked against tabulated enthalpies (of metal halides, carbonyls and RuO₄), all four methods put the way from the gaseous precursor to the film too far uphill, by a mean 1.6 to 1.9 eV a molecule (47% to 57% of the mean size). Their spread doesn't show this error, and how it's shared among the steps is unknown.", "A random 162 steps were searched again on PET-MAD alone, about three times as hard and from another seed. In rev-vdW-DF2 its top was over 0.1 eV lower (about 14% of a typical barrier) in 24, and that much higher in 11. Only 10 of the lower ones were converged saddles that lead to the products, and those were at most 0.5 eV lower.", "As a test of the program alone, VASP made r²SCAN+rVV10 single points on the same structures for 1099 steps of smaller fragments without spin. Its barriers differed from our DFT code's by a mean 0.004 eV (0.6% of their mean size), and by at most 0.03."], "outcome": "The top is a saddle that was converged on DFT's forces, with a negative curvature along its mode. DFT relaxations from its two sides gave the structures before and after it. Those could stop at 0.05 eV/Å, so either may be a shelf and no true minimum.", "top_above_the_reactants_eV": {"rev-vdW-DF2": 1.39, "r²SCAN+rVV10": 1.59, "optB88-vdW": 1.45, "RPBE": 1.43, "range": "0.20 eV, 14% of their mean size (0.20 eV without RPBE)"}, "reaction_energy_eV": {"rev-vdW-DF2": 1.08, "r²SCAN+rVV10": 1.14, "optB88-vdW": 1.15, "RPBE": 1.07, "range": "0.08 eV, 7% of their mean size (0.07 eV without RPBE)", "signs": "agree"}, "rates": {"about": "By transition-state theory, at kT/h over the highest in free energy of the top and the two sides, with no tunnelling, diffusion or count of equivalent paths. Where two fragments meet, a constant is per site, and is to be multiplied by both coverages. The adsorbate's atoms vibrate harmonically on a rigid slab, with imaginary modes and those under 50 cm⁻¹ raised to that, which understates the entropy of what is loosely bound.", "°C": [200, 300, 400], "forward": {"rev-vdW-DF2_zero_point_change_to_the_top_eV": -0.04, "rev-vdW-DF2_prefactor_over_the_top_at_300_°C_per_s": "1.7e+13", "log10_rate_constant_per_s": {"rev-vdW-DF2": [-1.2, 1.4, 3.2], "r²SCAN+rVV10": [-3.3, -0.4, 1.7], "optB88-vdW": [-1.8, 0.9, 2.8], "RPBE": [-1.6, 1.1, 2.9], "range": [2.1, 1.8, 1.5], "range_without_RPBE": [2.1, 1.8, 1.5]}}, "backward": {"rev-vdW-DF2_zero_point_change_to_the_top_eV": -0.02, "rev-vdW-DF2_prefactor_over_the_top_at_300_°C_per_s": "5.3e+12", "log10_rate_constant_per_s": {"rev-vdW-DF2": [9.5, 10.1, 10.5], "r²SCAN+rVV10": [8.1, 9.0, 9.5], "optB88-vdW": [9.8, 10.3, 10.7], "RPBE": [9.2, 9.8, 10.3], "range": [1.7, 1.3, 1.2], "range_without_RPBE": [1.7, 1.3, 1.2]}}}, "in_rev-vdW-DF2": {"apart": {"Al(hfac)*": "Al to 3 Ru; O to 1 Ru (×2); C to 1 Ru (×3)", "Al*": "Al to 3 Ru", "hfac*": "O to 2 Ru (×2); C to 1 Ru (×2); C to 2 Ru"}, "along_the_path": {"before": {"eV_against_the_top_on_the_structures_mesh": -1.38, "parting_Al1–O2_Å": 1.82, "bonded": "Al to 3 Ru; O to 1 Ru (×2); C to 1 Ru (×3)"}, "top": {"eV_against_the_top_on_the_structures_mesh": 0.0, "parting_Al1–O2_Å": 2.76, "bonded": "Al to 3 Ru; O to 2 Ru (×2); C to 1 Ru (×2); C to 2 Ru"}, "after": {"eV_against_the_top_on_the_structures_mesh": -0.19, "parting_Al1–O2_Å": 3.71, "bonded": "Al to 3 Ru; O to 2 Ru (×2); C to 1 Ru (×2); C to 2 Ru"}}, "at_the_top": {"bonds_to_the_slab_Å": {"Al1–Ru(s)": [2.43, 2.45, 2.92], "O2–Ru(s)": [2.2, 2.29], "C3–Ru(s)": [2.13], "C4–Ru(s)": [2.49, 2.5], "C6–Ru(s)": [2.14], "O7–Ru(s)": [2.17, 2.24]}, "own_bonds_Å": {"O2–C3": 1.39, "C3–C4": 1.46, "C4–C6": 1.45, "C6–O7": 1.38, "C6–C8": 1.52, "C8–F9": 1.37, "C8–F10": 1.35, "C8–F11": 1.35, "C3–C12": 1.52, "C12–F13": 1.37, "C12–F14": 1.35, "C12–F15": 1.36}, "bader_charge_e": -0.42, "bader_charges_e": {"Al1": 1.04, "O2": -1.01, "C3": 0.44, "C4": -0.12, "C6": 0.45, "O7": -0.97, "C8": 1.73, "F9": -0.64, "F10": -0.61, "F11": -0.64, "C12": 1.72, "F13": -0.64, "F14": -0.64, "F15": -0.61}, "work_function_eV": {"clean": 5.29, "with_it": 5.22}, "d_band_centre_of_the_bonded_atoms_when_clean_eV": -1.46, "largest_move_of_a_slab_atom_Å": 0.12, "wavenumbers_cm-1": "72i 43 54 55 56 62 85 118 155 185 191 223 229 272 279 316 335 339 356 371 431 444 487 511 543 556 607 633 680 729 752 778 869 965 971 1035 1046 1080 1085 1162 1166 1212 1227 1386 3076", "structure_Å": "Al1 0.00 0.00 1.97; O2 -1.24 -2.46 1.83; C3 -1.36 -3.83 2.04; C4 -2.68 -4.44 2.11; H5 -2.69 -5.42 2.59; C6 -3.98 -3.80 2.03; O7 -4.10 -2.45 1.78; C8 -5.01 -4.29 3.05; F9 -6.29 -4.00 2.69; F10 -4.81 -3.69 4.25; F11 -4.94 -5.62 3.25; C12 -0.36 -4.34 3.07; F13 0.93 -4.05 2.72; F14 -0.44 -5.67 3.25; F15 -0.56 -3.75 4.27; Ru(s) -1.39 0.23 -0.01; Ru(s) 0.00 -2.18 0.03; Ru(s) 1.48 0.16 0.02; Ru(s) -2.68 -2.10 0.08; Ru(s) -1.30 -4.55 0.03; Ru(s) -4.04 -4.56 0.03; Ru(s) -5.35 -2.17 0.03"}}, "notes": ["Whatever has over nine atoms other than H is in a wider cell than the rest. Each energy is taken against its own cell's clean slab."], "run_times": ["a search for a fragment's poses with the learned potential PET-MAD (115 atoms): 1,019 s on 16 vCPUs (AMD EPYC).", "a search for a step's saddles with the learned potential PET-MAD (115 atoms): 2,090 s on 16 vCPUs (Intel Xeon).", "rev-vdW-DF2 search for a saddle and its ends in our DFT code, with the learned potential PET-MAD choosing the steps (115 atoms): 2,857 s on 16 vCPUs (Intel Xeon).", "rev-vdW-DF2 relaxation of a slab in our DFT code (100 atoms): 82 s on 16 vCPUs (AMD EPYC).", "rev-vdW-DF2 single point on a slab in our DFT code, with a search for lower electronic states, 2 runs (100 atoms): 47 to 779 s each on 16 vCPUs (AMD EPYC).", "r²SCAN+rVV10 single point on a slab in our DFT code, with a search for lower electronic states, 2 runs (100 to 115 atoms): 266 to 487 s each on 16 vCPUs (AMD EPYC).", "optB88-vdW single point on a slab in our DFT code, with a search for lower electronic states, 2 runs (100 to 115 atoms): 78 to 138 s each on 16 vCPUs (AMD EPYC).", "RPBE single point on a slab in our DFT code, with a search for lower electronic states, 2 runs (100 to 115 atoms): 54 to 170 s each on 16 vCPUs (AMD EPYC, Intel Xeon).", "searches for saddles and their ends with a learned potential, and not DFT (115 atoms): 32 s on one shared H100.", "a run of our DFT code that needed more memory (115 atoms): 875 s on 16 vCPUs (AMD EPYC).", "rev-vdW-DF2 single point on a slab in our DFT code, with a search for lower electronic states (115 atoms): 706 s on 32 vCPUs (Intel Xeon).", "rev-vdW-DF2 force constants of an adsorbate by finite differences in our DFT code, 3 runs (115 atoms): 984 to 5,222 s each on 16 vCPUs (AMD EPYC, Intel Xeon)."]}